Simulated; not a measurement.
{"formula": "ScPtAu2", "space_group": "I-4m2", "property": "electric field gradients and quadrupole couplings", "method": {"name": "r²SCAN", "program": "dft", "known_error": "These runs use's own PAW data, which differ from the ground state's."}, "notes": ["The gradients are for atoms at rest. Vzz is the tensor's principal value of largest size. A coupling is the size of eQVzz/h, for the isotope's tabulated quadrupole moment Q (Stone, IAEA, INDC(NDS)-0833, 2021). A site's number counts its element's sites in the structure's order.", "Spin–orbit coupling is left out, which can move the gradients at and beside Pt and Au. In our tests it moved some heavy elements' by next to nothing, and Bi's in Bi₂Se₃ by over half.", "We haven't compared a gradient at Pt with measurement, so the known error doesn't cover it."], "caution": "Some of these results are doubtful; see the notes after them.", "values": {"sites": {"Sc": {"Vzz_1e21_V_per_m2": -1.1, "asymmetry": 0.0, "isotope": "45Sc", "quadrupole_coupling_size_MHz": 5.84, "highest_NQR_line_MHz": 1.25}, "Pt": {"Vzz_1e21_V_per_m2": -1.23, "asymmetry": 0.0}, "Au1": {"Vzz_1e21_V_per_m2": -20.3, "asymmetry": 0.0, "Vzz_axis": "along c", "isotope": "197Au", "quadrupole_coupling_size_MHz": 269, "highest_NQR_line_MHz": 135}, "Au2": {"Vzz_1e21_V_per_m2": 6.33, "asymmetry": 0.0, "Vzz_axis": "along c", "isotope": "197Au", "quadrupole_coupling_size_MHz": 83.7, "highest_NQR_line_MHz": 41.9}}}, "structure": {"cell": {"a": 4.035, "c": 8.366}, "sites": [["Sc", "2a", 0, 0, 0], ["Pt", "2c", 0, 0.5, 0.25], ["Au", "2b", 0, 0, 0.5], ["Au", "2d", 0, 0.5, 0.75]], "relaxed_in": "r²SCAN", "starting_structure": "a calculated one from the Alexandria database"}, "ground_state": {"method": "r²SCAN", "program": "dft", "energy_above_hull_meV_per_atom": 41, "magnetic_order": "none"}, "notes_on_the_results": {"notes": ["By Löwdin's projections in the DFT code, Au1's d orbitals hold 9.66 electrons, and dxy + dx²−y² − (dxz + dyz)/2 − dz² is −0.03, with z along the axis of Vzz; Au2's d orbitals hold 9.62 electrons, and dxy + dx²−y² − (dxz + dyz)/2 − dz² is −0.01, with z along the axis of Vzz. These counts move charge from anions to cations, so they compare only between sites with like neighbours, and to about 0.03 electron. A positive imbalance makes Vzz more positive, but uneven p orbitals, which aren't counted, often outweigh it.", "The gradient at Pt is what is left of large parts that cancel.", "The gradient at Au1 and Au2 is less sure than the known error says. Those of linear gold(I) were 11 to 38% too small, and those of square-planar gold(III) up to 1.9 mm/s off, most of all where the measured one is near zero.", "At Sc and Pt, a coarser mesh of k-points may change the gradient by up to a quarter, or by 0.04 × 10²¹ V/m² where it is small."]}, "run_times": {"this_property": ["r²SCAN single point with electric field gradients (4 atoms, 16,000 k-points): 2.6 min on 4 vCPUs (Intel Xeon).", "r²SCAN single point with electric field gradients on a coarser k-mesh as a check (4 atoms, 6,400 k-points): 57 s on 4 vCPUs (Intel Xeon).", "r²SCAN single point (4 atoms, 3,200 k-points): 29 s on 4 vCPUs (Intel Xeon).", "Together these used 16 vCPU-minutes."]}}